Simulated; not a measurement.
{"formula": "HgI2", "space_group": "I4_1/amd", "property": "orbital make-up of the electronic states", "method": {"name": "r²SCAN+rVV10, with Löwdin's projections of the states", "program": "our DFT code", "known_error": "In our tests on 61 crystals, our DFT code and VASP agreed within 0.05 eV on a centre and 1 point on a share nine times in ten, but another choice of orbitals often changes a share by 10 to 60% of itself, and typically moves a centre by 0.1 eV, or by 0.3 for an early metal's d and 0.7 for a metal's p."}, "notes": ["Our DFT code projects the states on free atoms' orbitals, made orthogonal by Löwdin's method, and our own script averages over energy, so counts and shares are approximate.", "A shell's centre is the mean energy of the middle 80% of its filled states, over all its element's atoms, and its marks are the means around their 10% and 90% points. Its count includes its share of the bonds, so a formally empty shell has one too.", "Energies are from the valence-band top, and states are counted down to −17 eV. A shell may have gaps between its marks, so its centre is a mean and needn't be a level. Weight in a distant band can pull a mark far out, and the centre too.", "The shares of the highest filled and the lowest empty state are means over any states that are degenerate with them. Those within 0.3 eV can differ, since a flatter band nearby can outweigh that state.", "These states are calculated without spin–orbit coupling, which would split Hg 5d and I 5p.", "The remaining notes are on the crystal's structure and ground state.", "The gap of a halide in r²SCAN+rVV10 is typically 25 to 35% too narrow, by our tests.", "With spin–orbit coupling a gap in r²SCAN+rVV10 is usually too narrow, so it needn't be nearer the real one than the gap without."], "caution": "Some of these results are doubtful; see the notes after them.", "values": {"filled_shells": {"Hg 5d": {"electrons_per_atom": 10.0, "centre_eV": -6.26, "lower_mark_eV": -6.5, "upper_mark_eV": -5.5}, "I 5p": {"electrons_per_atom": 5.4, "centre_eV": -1.61, "lower_mark_eV": -4.3, "upper_mark_eV": -0.5}}, "shares_within_0.3_eV_of_the_valence_band_top_percent": {"I 5p": 95, "Hg 5d": 4, "the rest": 1}, "shares_within_0.3_eV_of_the_conduction_band_bottom_percent": {"I 5p": 40, "the rest": 59}, "shares_of_the_highest_filled_state_percent": {"I 5p": 95, "Hg 5d": 5}, "shares_of_the_lowest_empty_state_percent": {"I 5p": 36, "the rest": 63}}, "structure": {"origin_choice": 2, "cell": {"a": 8.834, "c": 24.74}, "sites": [["Hg", "16h", 0, 0.0041, 0.3116], ["I", "8e", 0, 0.25, 0.2399], ["I", "8e", 0, 0.25, 0.7587], ["I", "16g", 0.2357, 0.4857, 0.875]], "relaxed_in": "r²SCAN+rVV10", "starting_structure": "a measured one from the Crystallography Open Database"}, "ground_state": {"method": "r²SCAN+rVV10", "program": "our DFT code", "energy_above_hull_meV_per_atom": 0, "magnetic_order": "none"}, "notes_on_the_results": {"notes": ["The rest of the states lies in shells that aren't named, such as most elements' outer s, or in no orbital, as between the atoms. At the conduction-band bottom it is so large that the named shells are a poor description. Most metals' empty p shells aren't projected on, so their neighbours' counts and shares take in part of that weight.", "The remaining notes are on the crystal's structure and ground state.", "The ground state's band edges weren't searched for again with spin–orbit coupling, so its gap with that may be too wide."]}, "run_times": {"this_property": ["Our DFT code, r²SCAN+rVV10 single point with density of states (24 atoms, 3×3×3 k-mesh, 7×7×7 k-mesh for the density of states): 2.0 min on 16 vCPUs (Intel Xeon)."]}}